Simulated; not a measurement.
{"formula": "LuCuO2", "space_group": "P6_3/mmc", "property": "band gap", "method": {"name": "HSE06, without phonons or spin–orbit coupling, but for the values that name the coupling", "program": "our DFT code", "known_error": "In our tests on 80 compounds of Cu or Ag, HSE06 missed the measured gap by 0.35 eV on average, and was usually too narrow."}, "notes": ["The remaining notes are on the crystal's structure and ground state.", "r²SCAN binds monovalent Cu in oxides too weakly against divalent Cu and the metal, by about 0.1 eV for each Cu atom in our test against measurement. So it makes Cu₂O unstable against CuO and Cu, though the real one is stable."], "values": {"band_gap_eV": 3.91, "gap_type": "indirect", "valence_top_at": "H", "conduction_bottom_at": "Γ", "least_direct_gap_eV": 4.13, "least_direct_gap_at": "M", "band_gap_with_spin_orbit_eV": 3.88}, "structure": {"cell": {"a": 3.427, "c": 11.379}, "sites": [["Lu", "2a", 0, 0, 0], ["Cu", "2c", "1/3", "2/3", 0.25], ["O", "4f", "1/3", "2/3", 0.0905]], "relaxed_in": "r²SCAN", "starting_structure": "a calculated one from the Alexandria database"}, "ground_state": {"method": "r²SCAN", "program": "our DFT code", "energy_above_hull_meV_per_atom": 31, "band_gap_eV": 2.76, "magnetic_order": "none"}, "notes_on_the_results": {"notes": ["The gap with spin–orbit coupling is HSE06's, less the 0.03 eV that the coupling takes from the gap in r²SCAN on this structure.", "The remaining notes are on the crystal's structure and ground state.", "An estimate puts this formula's other structure higher. It rests on a stored DFT result in VASP's r²SCAN, shifted by a fit to the scale of our DFT code's r²SCAN. Only the shift depends on a structure that a learned potential relaxed."]}, "run_times": {"this_property": ["Our DFT code, HSE06 single point with band energies (8 atoms, 98 k-points, bands at 3 k-points): 66 s on 16 vCPUs (Intel Xeon).", "Our DFT code, r²SCAN+SOC single point with band energies (8 atoms, 98 k-points, with a search for the band edges): 63 s on 16 vCPUs (AMD EPYC).", "Together these used 34 vCPU-minutes.", "Of these, the runs added for a study of the band edges with spin–orbit coupling used 17 vCPU-minutes."]}}